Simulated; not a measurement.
{"series": "On surfaces of ZrF₄, a metal atom takes 4 HCOO in exchange for the surface's halide", "what_changes": "the face or the site", "about": "These values are gathered from the members' own records, and the series may have further members that aren't given here. A pair of members is compared in the methods that have both. The methods disagree on it if two put it in opposite orders, each by more than any stated margin, and it's otherwise too close to tell if one is within that margin. Signs are counted likewise. A percentage is null where the mean size is within the margin. Agreement between methods doesn't show that they're right.", "quantities": [{"quantity": "the energy to take up the last ligand from its acid, in eV", "methods_and_checks": ["A model of a step in thermal atomic layer etching. Materials and reagents are varied systematically, so this pair needn't be a known or workable etch. Each value is the energy of its equation's right side less the left, so a large positive one is a very unfavourable step. What isn't in square brackets is a gas. Each gas is the one written molecule, though some would condense or form dimers, as those of Al and Ga do strongly. Plane-wave PAW DFT, with no zero-point terms. Learned potentials proposed the structures, r²SCAN+rVV10 converged them, and any other method is a single point on those. RPBE has no dispersion term, so can put a state that dispersion binds, as it does a large adsorbed molecule, far too high. This sort missed our check against the temperatures at which chlorosilanes and TiCl₄ begin to etch fluoride powders, which tests only an order. Over 17 cases, the energy of an atom's whole removal from one flat face in r²SCAN+rVV10 put 28 of 38 like pairs (74%) in the measured order, where the mark was 75% and chance gives 50%. Those cases rest on seven slabs, and no other ligand or sort of surface was tested. With two or more ligands on the atom, one search alone can miss a far lower form. "], "members": [{"member": "β-ZrF₄(-111)", "note": "[Zr with 3 HCOO] + HCOOH → [Zr with 4 HCOO] + HF. By a learned potential, the surface with 4 HCOO on its Zr atom and 4 F fewer is metastable by about 0.2 eV.", "r²SCAN+rVV10": 0.24, "HSE06-D3(BJ)": 0.06, "ωB97M-V": 0.25}, {"member": "β-ZrF₄(100)", "note": "[Zr with 3 HCOO] + HCOOH → [Zr with 4 HCOO] + HF. By a learned potential, the surface with 4 HCOO on its Zr atom and 4 F fewer is metastable by about 1.4 eV.", "r²SCAN+rVV10": 0.59, "HSE06-D3(BJ)": 0.78, "rev-vdW-DF2": 0.69, "RPBE": 1.33, "ωB97M-V": 0.59}, {"member": "β-ZrF₄(100) with one added ZrF₄ unit", "note": "[Zr with 3 HCOO] + HCOOH → [Zr with 4 HCOO] + HF. It starts from a rebuilt surface, 0.06 eV below the prepared one in r²SCAN+rVV10, in which the Zr atom has 6 F as neighbours. HSE06-D3(BJ), rev-vdW-DF2 and above all RPBE put the prepared surface below the rebuilt one, which shifts their values wherever only one side is rebuilt.", "r²SCAN+rVV10": 0.12, "HSE06-D3(BJ)": 0.15, "rev-vdW-DF2": 0.16, "RPBE": 0.64, "ωB97M-V": 0.1}]}, {"quantity": "the energy for the atom to leave with its ligands, in eV", "methods_and_checks": ["A model of a step in thermal atomic layer etching. Materials and reagents are varied systematically, so this pair needn't be a known or workable etch. Each value is the energy of its equation's right side less the left, so a large positive one is a very unfavourable step. What isn't in square brackets is a gas. Each gas is the one written molecule, though some would condense or form dimers, as those of Al and Ga do strongly. Plane-wave PAW DFT, with no zero-point terms. Learned potentials proposed the structures, r²SCAN+rVV10 converged them, and any other method is a single point on those. RPBE has no dispersion term, so can put a state that dispersion binds, as it does a large adsorbed molecule, far too high. This sort missed our check against the temperatures at which chlorosilanes and TiCl₄ begin to etch fluoride powders, which tests only an order. Over 17 cases, the energy of an atom's whole removal from one flat face in r²SCAN+rVV10 put 28 of 38 like pairs (74%) in the measured order, where the mark was 75% and chance gives 50%. Those cases rest on seven slabs, and no other ligand or sort of surface was tested. With two or more ligands on the atom, one search alone can miss a far lower form. "], "members": [{"member": "β-ZrF₄(-111)", "note": "[Zr with 4 HCOO] → [vacancy] + Zr(HCOO)₄. By a learned potential, the surface with 4 HCOO on its Zr atom and 4 F fewer is metastable by about 0.2 eV.", "r²SCAN+rVV10": 3.3, "HSE06-D3(BJ)": 3.15, "rev-vdW-DF2": 2.59, "RPBE": 0.33, "ωB97M-V": 3.32}, {"member": "β-ZrF₄(100)", "note": "[Zr with 4 HCOO] → [vacancy] + Zr(HCOO)₄. By a learned potential, the surface with 4 HCOO on its Zr atom and 4 F fewer is metastable by about 1.4 eV.", "r²SCAN+rVV10": 4.62, "HSE06-D3(BJ)": 4.05, "rev-vdW-DF2": 3.45, "RPBE": -0.11, "ωB97M-V": 4.74}, {"member": "β-ZrF₄(100) with one added ZrF₄ unit", "note": "[Zr with 4 HCOO] → [vacancy] + Zr(HCOO)₄. It starts from a rebuilt surface, 0.06 eV below the prepared one in r²SCAN+rVV10, in which the Zr atom has 6 F as neighbours. HSE06-D3(BJ), rev-vdW-DF2 and above all RPBE put the prepared surface below the rebuilt one, which shifts their values wherever only one side is rebuilt.", "r²SCAN+rVV10": 3.66, "HSE06-D3(BJ)": 3.36, "rev-vdW-DF2": 2.93, "RPBE": 0.39, "ωB97M-V": 3.78}], "agreement": {"margin": 0.03, "all methods but RPBE": {"on_each_member's_sign": {"agree": 3, "disagree": 0}, "on_each_pair's_order": {"agree": 3, "disagree": 0}}, "all methods": {"on_each_member's_sign": {"agree": 2, "disagree": 1}, "on_each_pair's_order": {"agree": 1, "disagree": 2}}, "HSE06-D3(BJ) against r²SCAN+rVV10": {"on_each_member's_sign": {"agree": 3, "disagree": 0}, "on_each_pair's_order": {"agree": 3, "disagree": 0}, "mean_difference": -0.34, "mean_absolute_difference_as_percent_of_the_mean_size": 8.8, "mean_absolute_difference_in_changes_between_members_as_percent_of_their_mean_size": 31.8}, "rev-vdW-DF2 against r²SCAN+rVV10": {"on_each_member's_sign": {"agree": 3, "disagree": 0}, "on_each_pair's_order": {"agree": 3, "disagree": 0}, "mean_difference": -0.87, "mean_absolute_difference_as_percent_of_the_mean_size": 22.5, "mean_absolute_difference_in_changes_between_members_as_percent_of_their_mean_size": 34.8}, "ωB97M-V against r²SCAN+rVV10": {"on_each_member's_sign": {"agree": 3, "disagree": 0}, "on_each_pair's_order": {"agree": 3, "disagree": 0}, "mean_difference": 0.0867, "mean_absolute_difference_as_percent_of_the_mean_size": 2.2, "mean_absolute_difference_in_changes_between_members_as_percent_of_their_mean_size": 7.6}, "RPBE against r²SCAN+rVV10": {"on_each_member's_sign": {"agree": 2, "disagree": 1}, "on_each_pair's_order": {"agree": 1, "disagree": 2}, "mean_difference": -3.66, "mean_absolute_difference_as_percent_of_the_mean_size": 94.7, "mean_absolute_difference_in_changes_between_members_as_percent_of_their_mean_size": 133.3}}}, {"quantity": "the energy of the whole removal from this site, in eV", "methods_and_checks": ["A model of a step in thermal atomic layer etching. Materials and reagents are varied systematically, so this pair needn't be a known or workable etch. Each value is the energy of its equation's right side less the left, so a large positive one is a very unfavourable step. What isn't in square brackets is a gas. Each gas is the one written molecule, though some would condense or form dimers, as those of Al and Ga do strongly. Plane-wave PAW DFT, with no zero-point terms. Learned potentials proposed the structures, r²SCAN+rVV10 converged them, and any other method is a single point on those. RPBE has no dispersion term, so can put a state that dispersion binds, as it does a large adsorbed molecule, far too high. This sort missed our check against the temperatures at which chlorosilanes and TiCl₄ begin to etch fluoride powders, which tests only an order. Over 17 cases, the energy of an atom's whole removal from one flat face in r²SCAN+rVV10 put 28 of 38 like pairs (74%) in the measured order, where the mark was 75% and chance gives 50%. Those cases rest on seven slabs, and no other ligand or sort of surface was tested. With two or more ligands on the atom, one search alone can miss a far lower form. "], "members": [{"member": "β-ZrF₄(-111)", "note": "[surface] + 4 HCOOH → [vacancy] + Zr(HCOO)₄ + 4 HF.", "r²SCAN+rVV10": 3.48, "HSE06-D3(BJ)": 3.31, "rev-vdW-DF2": 3.06, "RPBE": 2.37, "ωB97M-V": 3.43}, {"member": "β-ZrF₄(100)", "note": "[surface] + 4 HCOOH → [vacancy] + Zr(HCOO)₄ + 4 HF.", "r²SCAN+rVV10": 4.18, "HSE06-D3(BJ)": 3.99, "rev-vdW-DF2": 3.6, "RPBE": 2.5, "ωB97M-V": 4.18}, {"member": "β-ZrF₄(100) with one added ZrF₄ unit", "note": "[surface] + 4 HCOOH → [vacancy] + Zr(HCOO)₄ + 4 HF. It starts from a rebuilt surface, 0.06 eV below the prepared one in r²SCAN+rVV10, in which the Zr atom has 6 F as neighbours. HSE06-D3(BJ), rev-vdW-DF2 and above all RPBE put the prepared surface below the rebuilt one, which shifts their values wherever only one side is rebuilt.", "r²SCAN+rVV10": 2.83, "HSE06-D3(BJ)": 2.43, "rev-vdW-DF2": 2.25, "ωB97M-V": 2.8}]}]}